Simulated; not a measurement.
{"material": "amorphous SiO₂/largely crystalline HfO₂ with an oxide layer of 50% C and 50% Sr", "family": "dipole layers between amorphous silica and largely crystalline hafnia", "design": {"dopant": "C", "codopant": "Sr", "share": 50}, "added_cations_1e14_per_cm2": {"C": 3.63, "Sr": 3.63}, "method": "Learned potentials made this structure. NEP89 quenched the two films, and PET-MAD relaxed them, and then, with every mass set to 25 u, melted the middle of the stack at 5000 K, held it at 3200 K for 4.5 ps, cooled it to 1400 K in 9 ps and then to 100 K, and relaxed it. r²SCAN at 500 eV (PAW, Γ point, dipole correction) then relaxed it for up to 12 steps, towards 0.12 eV/Å. Atoms tagged 0 stayed where the potentials put them, and those tagged 2 moved as one body. The undoped stacks' and crystalline oxides' values were calculated beforehand in the DFT code, with the same PAW files. A threshold shift is the vacuum step of a blank, which is the same stack with a layer of HfO₂, less this stack's. In trials with C alone, no chain of bonds joined the silica to the hafnia in 12 of 16 cells. The shift of such a cell is that of two separate faces with the oxide between them, and not of a bonded gate stack. About half of the carbon was free CO₂.", "check_against_measurements": "This method missed its check: for six elements, differences between mean shifts were 0.32 V off, where 0.25 was allowed and predicting no change gives 0.44. That supports a large change's direction, and not its size. The other quantities are unchecked. No measured shift was compared for C. Measured with Sr alone, in other stacks: the most negative of five caps of unknown dose (Kirsch et al., Applied Physics Letters, 2008), whose shifts were 0.25 to 0.6 V in size (Sivasubramani et al., VLSI Symposium 2007).", "limits": "There is no silicon channel, gate metal or fixed charge, and the layer was put at the interface by hand. The potentials have no explicit long-range electrostatics. PET-MAD's energies favour large dipoles more than r²SCAN's do, so it probably exaggerates differences between layers. The slab's free faces can set its gap. The melt's height is fixed by an assumed volume for each oxide, which the added thickness mostly repeats.", "note": "This is one small glass. Its step scatters from glass to glass by 0.6 to 1.2 V, depending on the layer, so only the mean of many is a prediction. A state's shares are as the DFT code divides it among the atoms, and another division would give other shares.", "zero_of_the_shifts": "The blank only adds HfO₂ to HfO₂, which should shift nothing, yet its vacuum step lies 0.26 ± 0.05 V from that of the stack with no layer, for an unknown cause. So the zero of these shifts is unsure by about that much, and those from the blank were mostly more negative than the measured ones.", "threshold_shift_of_all_cells_V": {"mean": -0.908, "standard_error": 0.102, "cells": 125, "mean_from_the_stack_with_no_layer": -0.639}, "r2SCAN": {"vacuum_step_hafnia_less_silica_eV": -1.688, "slab_gap_eV": 3.842, "highest_filled_state_shares": {"O": 0.95, "Si": 0.04, "Hf": 0.0, "Sr": 0.01, "C": 0.0}, "lowest_empty_state_shares": {"O": 0.42, "Si": 0.0, "Hf": 0.57, "Sr": 0.0, "C": 0.0}, "threshold_shift_V": 0.411, "largest_force_left_eV_per_angstrom": 1.004, "dopants": {"C": {"effective_coordination_number": 2.67, "oxygen_bond_angstrom": 1.254, "share_of_its_oxygens_on_Si": 0.0, "share_of_its_oxygens_on_Hf": 0.55}, "Sr": {"effective_coordination_number": 5.29, "oxygen_bond_angstrom": 2.569, "share_of_its_oxygens_on_Si": 0.5, "share_of_its_oxygens_on_Hf": 0.4}}, "Si_O_Si_bridges": 44, "oxygens_on_one_Si": 8, "O_O_bonds": 0}, "structure_from_the_learned_potentials": {"cell_angstrom": [10.5, 10.5, 30.0], "elements": "O O O O O O Si O Si Si Si O O O O O Si Si Si O O O O O O Si Si Si O O O Si O O O O Si O O O O Si O O O O Si Si O O Si Si O O Si O O O O O Si Si Si Si O O O Si O O O Si O O Hf O O Hf Hf Hf O O O Hf O O O O Hf O O O Hf O O Hf O O O O Hf O Hf O O Hf O O O O O O Hf Hf Hf O Hf Hf O O O Hf Hf O Hf O O O Hf O Hf O O O O O O O O Hf Hf O O Hf O O O Sr O O C C C O O O O O Sr O Sr O Sr C", "tags": "01000110010010111010110110011101111010000110111101110000110000011010101022221112112112212212212122211122122221112211111112221112121121212122221111111111111111111111", "positions_angstrom": [[2.609, 7.785, 8.4], [5.736, 4.549, 13.005], [5.663, 5.964, 8.616], [4.306, 8.141, 6.451], [8.296, 1.01, 6.288], [5.528, 10.131, 13.142], [9.677, 9.921, 12.139], [8.242, 5.737, 7.611], [5.286, 4.387, 8.55], [9.484, 4.62, 11.752], [10.488, 8.053, 6.565], [6.395, 3.799, 7.541], [3.886, 2.866, 12.132], [2.153, 3.563, 5.831], [5.301, 3.783, 10.031], [1.186, 9.629, 9.73], [1.766, 5.521, 11.324], [8.825, 5.439, 6.125], [1.284, 8.036, 9.301], [3.838, 4.085, 7.888], [4.641, 1.235, 10.179], [1.452, 6.98, 10.575], [0.274, 1.742, 6.121], [8.16, 10.227, 12.815], [6.689, 1.206, 17.329], [6.728, 1.001, 6.618], [0.624, 3.317, 6.365], [5.073, 1.234, 17.75], [7.832, 7.137, 9.761], [9.7, 0.454, 10.877], [6.477, 1.127, 8.246], [5.689, 0.262, 9.39], [0.484, 5.075, 12.262], [6.606, 10.133, 10.564], [6.446, 2.326, 11.858], [6.797, 8.0, 7.635], [0.695, 3.456, 9.521], [1.538, 8.068, 6.047], [9.853, 0.628, 8.316], [2.889, 5.972, 6.376], [6.051, 10.086, 6.194], [4.063, 4.264, 13.052], [1.083, 1.886, 9.772], [4.785, 4.361, 5.471], [4.123, 1.046, 16.506], [1.864, 4.404, 10.138], [5.06, 2.54, 11.033], [0.238, 0.484, 9.662], [9.567, 6.902, 5.827], [9.802, 3.894, 10.304], [6.695, 9.683, 12.15], [8.216, 7.416, 11.288], [9.976, 4.324, 5.796], [4.895, 9.647, 8.516], [7.15, 6.618, 8.428], [6.222, 2.207, 5.634], [3.715, 3.978, 14.581], [9.474, 8.419, 11.47], [7.487, 4.775, 5.362], [0.604, 3.731, 7.92], [3.409, 4.463, 6.354], [5.507, 8.925, 7.197], [6.265, 3.812, 5.92], [6.948, 3.354, 13.038], [0.044, 0.106, 16.844], [0.049, 7.833, 8.217], [8.523, 3.675, 12.668], [2.859, 7.511, 6.816], [8.599, 5.956, 11.808], [9.984, 9.557, 6.216], [0.477, 10.097, 13.019], [9.77, 0.587, 6.709], [8.852, 3.648, 22.624], [1.86, 8.899, 22.631], [7.103, 10.312, 23.109], [3.603, 1.253, 24.638], [0.112, 2.181, 20.83], [0.917, 8.497, 17.154], [1.914, 3.168, 20.509], [5.354, 2.4, 24.212], [1.831, 4.677, 19.091], [3.691, 2.357, 20.801], [3.608, 8.944, 24.589], [0.172, 0.809, 19.256], [1.616, 7.168, 18.669], [1.856, 6.177, 22.821], [7.106, 6.503, 24.633], [9.007, 7.175, 19.258], [7.104, 5.062, 23.108], [1.855, 3.649, 22.626], [8.954, 4.71, 18.989], [5.358, 3.646, 22.625], [3.604, 10.312, 23.112], [6.735, 7.714, 20.147], [8.854, 8.897, 22.627], [7.294, 6.029, 19.215], [0.106, 6.503, 24.635], [5.353, 0.925, 22.823], [7.105, 1.254, 24.634], [6.944, 8.056, 12.073], [0.112, 5.944, 19.489], [0.07, 4.712, 21.029], [8.854, 2.4, 24.209], [3.606, 3.695, 24.583], [3.687, 4.924, 20.873], [1.857, 7.648, 24.213], [1.855, 0.927, 22.823], [0.104, 1.255, 24.636], [3.606, 6.501, 24.634], [6.993, 2.328, 20.406], [7.774, 8.646, 16.152], [3.475, 9.968, 21.042], [0.105, 10.314, 23.112], [3.605, 5.062, 23.107], [8.913, 8.667, 20.555], [9.024, 1.983, 18.903], [5.235, 3.466, 20.392], [3.475, 5.938, 19.113], [7.15, 4.846, 20.909], [8.932, 9.912, 18.987], [4.87, 2.738, 18.398], [5.356, 7.649, 24.209], [1.855, 2.4, 24.211], [0.104, 8.945, 24.587], [5.241, 9.13, 20.492], [0.278, 7.467, 20.876], [5.32, 0.09, 19.005], [8.855, 0.924, 22.821], [1.895, 8.686, 20.477], [5.353, 8.897, 22.624], [7.435, 0.765, 19.164], [7.153, 10.084, 20.943], [5.356, 6.174, 22.819], [1.698, 9.77, 15.678], [7.102, 8.946, 24.584], [1.435, 9.654, 18.757], [7.105, 3.696, 24.585], [3.775, 7.701, 20.021], [0.102, 3.696, 24.582], [0.104, 5.064, 23.108], [8.855, 7.649, 24.212], [8.856, 6.176, 22.821], [0.133, 10.017, 20.946], [8.876, 3.354, 20.497], [2.191, 7.272, 16.086], [1.677, 1.991, 18.818], [9.642, 7.613, 16.787], [2.701, 0.3, 13.516], [3.408, 5.629, 16.995], [1.178, 1.415, 15.381], [8.31, 7.662, 16.676], [5.122, 7.669, 16.216], [2.268, 6.007, 16.388], [3.124, 5.395, 12.254], [5.315, 7.002, 15.286], [1.362, 5.202, 16.19], [6.911, 2.777, 14.53], [5.406, 5.274, 18.829], [5.705, 4.324, 15.966], [7.612, 6.639, 17.119], [7.076, 0.379, 15.025], [4.914, 8.328, 17.144], [2.489, 3.013, 16.733], [0.962, 0.326, 15.95]]}, "structure_after_r2SCAN": {"cell_angstrom": [10.5, 10.5, 30.0], "elements": "O O O O O O Si O Si Si Si O O O O O Si Si Si O O O O O O Si Si Si O O O Si O O O O Si O O O O Si O O O O Si Si O O Si Si O O Si O O O O O Si Si Si Si O O O Si O O O Si O O Hf O O Hf Hf Hf O O O Hf O O O O Hf O O O Hf O O Hf O O O O Hf O Hf O O Hf O O O O O O Hf Hf Hf O Hf Hf O O O Hf Hf O Hf O O O Hf O Hf O O O O O O O O Hf Hf O O Hf O O O Sr O O C C C O O O O O Sr O Sr O Sr C", "tags": "01000110010010111010110110011101111010000110111101110000110000011010101022221112112112212212212122211122122221112211111112221112121121212122221111111111111111111111", "positions_angstrom": [[2.609, 7.785, 8.4], [5.808, 4.686, 12.697], [5.663, 5.964, 8.616], [4.306, 8.141, 6.451], [8.296, 1.01, 6.288], [5.401, 10.111, 12.979], [9.586, 9.999, 12.119], [8.242, 5.737, 7.611], [5.286, 4.387, 8.55], [9.561, 4.689, 11.715], [10.488, 8.053, 6.565], [6.395, 3.799, 7.541], [3.905, 2.953, 12.097], [2.153, 3.563, 5.831], [5.341, 3.756, 10.009], [1.177, 9.668, 9.725], [1.8, 5.577, 11.249], [8.825, 5.439, 6.125], [1.278, 8.075, 9.284], [3.838, 4.085, 7.888], [4.644, 1.218, 10.204], [1.419, 7.034, 10.56], [0.274, 1.742, 6.121], [8.056, 10.28, 12.756], [6.554, 1.75, 16.964], [6.728, 1.001, 6.618], [0.624, 3.317, 6.365], [4.927, 1.704, 17.339], [7.834, 7.078, 9.776], [9.68, 0.545, 10.871], [6.477, 1.127, 8.246], [5.686, 0.261, 9.376], [0.577, 5.068, 12.228], [6.625, 10.096, 10.499], [6.449, 2.315, 11.871], [6.797, 8.0, 7.635], [0.722, 3.491, 9.507], [1.538, 8.068, 6.047], [9.853, 0.628, 8.316], [2.889, 5.972, 6.376], [6.051, 10.086, 6.194], [4.156, 4.436, 12.875], [1.09, 1.917, 9.79], [4.785, 4.361, 5.471], [4.046, 1.482, 16.06], [1.903, 4.448, 10.078], [5.079, 2.54, 11.027], [0.225, 0.525, 9.664], [9.567, 6.902, 5.827], [9.842, 3.984, 10.256], [6.641, 9.656, 12.083], [8.218, 7.446, 11.281], [9.976, 4.324, 5.796], [4.895, 9.647, 8.516], [7.15, 6.618, 8.428], [6.222, 2.207, 5.634], [3.853, 4.306, 14.424], [9.407, 8.528, 11.393], [7.487, 4.775, 5.362], [0.604, 3.731, 7.92], [3.409, 4.463, 6.354], [5.507, 8.925, 7.197], [6.265, 3.812, 5.92], [6.979, 3.49, 12.903], [-0.106, 0.555, 16.339], [0.049, 7.833, 8.217], [8.556, 3.721, 12.539], [2.859, 7.511, 6.816], [8.74, 6.058, 11.863], [9.984, 9.557, 6.216], [0.367, 10.14, 13.024], [9.77, 0.587, 6.709], [8.697, 4.162, 22.182], [1.704, 9.413, 22.188], [6.948, 10.827, 22.667], [3.448, 1.767, 24.196], [-0.032, 2.703, 20.4], [0.782, 8.983, 16.704], [1.765, 3.703, 20.063], [5.199, 2.914, 23.77], [1.672, 5.196, 18.628], [3.529, 2.873, 20.38], [3.453, 9.458, 24.147], [0.028, 1.336, 18.823], [1.476, 7.679, 18.209], [1.701, 6.691, 22.379], [6.95, 7.018, 24.191], [8.807, 7.674, 18.897], [6.949, 5.577, 22.665], [1.7, 4.163, 22.184], [8.8, 5.216, 18.55], [5.202, 4.16, 22.183], [3.449, 10.826, 22.67], [6.512, 8.207, 19.698], [8.699, 9.411, 22.185], [7.115, 6.54, 18.804], [-0.049, 7.018, 24.193], [5.198, 1.44, 22.381], [6.95, 1.768, 24.191], [6.921, 8.038, 12.057], [-0.054, 6.468, 19.021], [-0.085, 5.245, 20.575], [8.698, 2.915, 23.766], [3.451, 4.209, 24.141], [3.514, 5.436, 20.425], [1.702, 8.162, 23.771], [1.7, 1.441, 22.38], [-0.051, 1.769, 24.194], [3.451, 7.016, 24.192], [6.839, 2.852, 19.981], [7.726, 8.992, 15.685], [3.316, 10.473, 20.598], [-0.05, 10.828, 22.669], [3.45, 5.577, 22.665], [8.79, 9.206, 20.123], [8.876, 2.497, 18.487], [5.07, 3.976, 19.959], [3.316, 6.446, 18.636], [7.004, 5.361, 20.485], [8.784, 10.428, 18.545], [4.69, 3.201, 17.986], [5.2, 8.163, 23.767], [1.7, 2.914, 23.769], [-0.051, 9.459, 24.144], [5.084, 9.626, 20.057], [0.147, 7.987, 20.41], [5.176, 0.542, 18.556], [8.699, 1.438, 22.379], [1.758, 9.202, 20.02], [5.198, 9.412, 22.182], [7.289, 1.283, 18.762], [7.005, 10.583, 20.508], [5.2, 6.689, 22.376], [1.725, 10.306, 15.41], [6.947, 9.46, 24.141], [1.249, 10.159, 18.325], [6.95, 4.211, 24.143], [3.626, 8.223, 19.525], [-0.053, 4.21, 24.14], [-0.051, 5.578, 22.666], [8.7, 8.163, 23.77], [8.7, 6.69, 22.379], [-0.018, 10.539, 20.515], [8.732, 3.876, 20.059], [1.989, 7.768, 15.585], [1.535, 2.504, 18.386], [9.535, 7.943, 16.448], [2.665, 0.433, 13.198], [3.289, 6.225, 16.55], [1.086, 1.875, 14.923], [8.216, 8.02, 16.266], [5.076, 8.075, 15.242], [2.162, 6.508, 15.882], [3.21, 5.534, 12.078], [5.32, 7.166, 14.555], [1.347, 5.634, 15.606], [6.892, 3.057, 14.428], [5.252, 5.723, 18.393], [5.79, 4.686, 15.8], [7.471, 7.027, 16.713], [6.772, 0.658, 14.779], [4.812, 8.99, 15.923], [2.408, 3.469, 16.259], [0.882, 0.808, 15.528]]}, "run_times": ["melt and quench of 2 cells with the learned potential PET-MAD, 64 runs (164 atoms): 3,120 to 6,365 s each on 4 vCPUs (AMD EPYC, Intel Xeon).", "r²SCAN relaxation, 126 runs (164 atoms): 110 to 1,113 s each on 16 vCPUs (AMD EPYC, Intel Xeon).", "HSE06 single point, 4 runs (164 atoms): 417 to 576 s each on 16 vCPUs (AMD EPYC)."]}